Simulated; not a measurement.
{"formula": "Sr2(HF)2(HF2)2(PF6)F", "space_group": "P4_122", "property": "band gap", "method": {"name": "HSE06, without phonons or spin–orbit coupling, but for the values that name the coupling", "program": "dft"}, "values": {"band_gap_eV": 9.97, "gap_type": "direct", "valence_top_at": "Γ", "conduction_bottom_at": "Γ", "least_direct_gap_eV": 9.97, "band_gap_with_spin_orbit_eV": 9.97}, "structure": {"cell": {"a": 7.371, "c": 17.915}, "sites": [["Sr", "8d", 0.2574, 0.2613, 0.041], ["P", "4a", 0, 0.7711, 0], ["H", "8d", 0.1115, 0.3613, 0.8734], ["H", "8d", 0.3848, 0.4662, 0.1933], ["F", "4b", 0.5, 0.487, 0], ["F", "8d", 0.0508, 0.2276, 0.5878], ["F", "8d", 0.0635, 0.2894, 0.9274], ["F", "8d", 0.0722, 0.1508, 0.2645], ["F", "8d", 0.1508, 0.3826, 0.4849], ["F", "8d", 0.1602, 0.4313, 0.8223], ["F", "8d", 0.2937, 0.4435, 0.1543]], "relaxed_in": "r²SCAN", "starting_structure": "a measured one from the Crystallography Open Database"}, "ground_state": {"method": "r²SCAN", "program": "dft", "energy_above_hull_meV_per_atom": 0, "band_gap_eV": 8.55, "magnetic_order": "none"}, "notes_on_the_results": {"notes": ["Spin–orbit coupling doesn't change the gap in r²SCAN on this structure, and so is taken not to change HSE06's."], "on_the_method": {"known_error": "In our tests on 19 halides to which it gave over 6 eV, HSE06 was 2 eV narrower than the measured gap on average."}}, "run_times": {"this_property": ["HSE06 single point with band energies (80 atoms, 8 k-points, bands at 3 k-points): 86 s on 32 vCPUs (Intel Xeon).", "r²SCAN+SOC single point with band energies (80 atoms, 18 k-points, with a search for the band edges over many further k-points): 5.4 min on 16 vCPUs (AMD EPYC).", "Together these used 2.2 vCPU-hours.", "Of these, the runs added for a study of the band edges with spin–orbit coupling (methods run: r²SCAN+SOC) used 87 vCPU-minutes.", "A calculation may also rest on runs that weren't added for it."]}}